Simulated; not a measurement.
{"material": "monolayer arsenene on NbSe₂", "family": "contacts to monolayer semiconductors", "design": {"channel": "arsenene", "contact": "NbSe2", "face": null}, "system": "monolayer arsenene on NbSe₂", "channel": "arsenene", "contact": "NbSe₂", "contact_structure": "2H", "contact_face": "(0001)", "method": "One unstrained sheet on a slab of the contact, relaxed in r²SCAN+rVV10 by our DFT code, with 0.1 eV of Gaussian smearing, from a structure that the learned potential PET-MAD had chosen and relaxed. The free sheet's HSE06 band edges, with spin–orbit shifts from r²SCAN in VASP, are placed by the electrostatic potential at the sheet's innermost atoms. The values are the cells' weighted mean.", "check_against_measurements": {"summary": "Against published spectra of 18 monolayers on clean conductors (such as those of Bruix et al.), hole barriers were 0.20 eV off (root mean square, and 0.64 at worst), and the change from one channel to another 0.13 eV off, while three monolayer transistors' electron barriers (Xing et al. and Liu et al.) were 0.16 to 0.63 eV under the calculated ones. The change from one contact to another is much less sure: in those spectra it was 0.23 eV off, no better than predicting no change (0.20), and in devices, mostly of thicker flakes that were calculated as one sheet, it was 0.34 eV off against 0.42, a gain that rests on one laboratory's series, with only 5 of 14 large calculated changes measured at half their size or more. One more measured contact gave no result, as its relaxation didn't settle. A later comparison, with one spectrum each of MoSSe, WSSe, PtTe₂, phosphorene, arsenene and PbI₂ (such as that of Sakano et al.), was worse: their hole barriers were 0.38 eV off (0.73 for phosphorene), and a change of channel 0.41 eV, against 0.73 for predicting none. Beyond those, only the dichalcogenides of Mo and W, PtSe₂, InSe and GaSe were compared. The other properties, the metallic compounds and most of the other contacts weren't.", "properties": {"electron barrier": {"bar": "missed, with an error of 0.23 eV in a change of contact in spectra, against 0.20 for predicting no change, though it met the bar in devices and, over all the spectra, for a change of channel", "least_change_taken_as_resolved": "0.45 eV"}, "hole barrier": {"bar": "missed, with an error of 0.23 eV in a change of contact in spectra, against 0.20 for predicting no change, though it met the bar in devices and, over all the spectra, for a change of channel", "least_change_taken_as_resolved": "0.45 eV"}}, "failed": {"a barrier's change between two contacts, against spectra": "an error in a change of 0.23 eV, against a bar of 0.40 and 0.20 for predicting no change, though it beat that against devices"}}, "limits": "This is an ideal, clean and static contact to an undoped sheet, unlike a metal that is evaporated straight onto one. The free sheet's edges are moved rigidly, which leaves out the contact's screening of the gap and the mixing of their states. Barriers read from transistors can be far lower. Only pure Fe, Co and Ni have spin, and no charge density wave is looked for, though a contact's free top layer can relax into one. The sheet can shift one thin slab's work function by up to about 0.3 eV.", "definitions": "The electron barrier is the sheet's conduction edge less the Fermi level, and the hole barrier the Fermi level less its valence edge. The spacing is between the two facing planes of atoms. The work of separation parts the two without letting either relax.", "free_sheet": {"structure": "buckled honeycomb", "lattice_A": [3.559, 3.559], "ionisation_energy_eV": 5.683, "electron_affinity_eV": 3.578}, "values": {"electron_barrier_eV": 1.648, "hole_barrier_eV": 0.457, "work_function_of_slab_underside_eV": 5.802, "vacuum_level_change_on_adding_sheet_eV": -0.582, "rigid_work_of_separation_J_per_m2": 0.306, "spacing_between_outer_planes_A": 3.224}, "cells": [{"contact_thickness": "2 layers", "contact_strains": [0.0269, 0.0269], "area_A2": 10.97, "weight": 0.333, "values": {"electron_barrier_eV": 1.719, "hole_barrier_eV": 0.386, "work_function_of_slab_underside_eV": 5.863, "vacuum_level_change_on_adding_sheet_eV": -0.573, "rigid_work_of_separation_J_per_m2": 0.341, "spacing_between_outer_planes_A": 3.037}, "largest_force_eV_per_A": 0.026, "structure_from_learned_potential": {"cell_A": [[3.559, 0.0, 0.0], [-1.78, 3.083, 0.0], [0.0, 0.0, 28.108]], "symbols": ["As", "As", "Se", "Nb", "Se", "Se", "Nb", "Se"], "positions_A": [[-0.146, 2.105, 19.728], [1.633, 3.132, 21.108], [-0.119, 0.055, 16.598], [1.663, 1.078, 14.972], [-0.119, 0.048, 13.345], [0.0, 2.055, 10.256], [1.78, 1.028, 8.636], [0.0, 2.055, 7.0]]}, "structure_after_dft": {"cell_A": [[3.559, 0.0, 0.0], [-1.78, 3.083, 0.0], [0.0, 0.0, 28.108]], "symbols": ["As", "As", "Se", "Nb", "Se", "Se", "Nb", "Se"], "positions_A": [[-0.143, 2.103, 19.66], [1.637, 3.131, 21.03], [-0.097, 0.046, 16.622], [1.684, 1.073, 14.991], [-0.094, 0.045, 13.356], [0.0, 2.055, 10.298], [1.78, 1.028, 8.674], [0.0, 2.055, 7.028]]}}, {"contact_thickness": "2 layers", "contact_strains": [-0.0134, -0.0134], "area_A2": 131.66, "weight": 0.667, "values": {"electron_barrier_eV": 1.612, "hole_barrier_eV": 0.493, "work_function_of_slab_underside_eV": 5.771, "vacuum_level_change_on_adding_sheet_eV": -0.586, "rigid_work_of_separation_J_per_m2": 0.289, "spacing_between_outer_planes_A": 3.317}, "largest_force_eV_per_A": 0.026, "structure_from_learned_potential": {"cell_A": [[0.0, 12.33, 0.0], [-10.678, -6.165, 0.0], [0.0, 0.0, 28.599]], "symbols": ["As", "As", "As", "As", "As", "As", "As", "As", "As", "As", "As", "As", "As", "As", "As", "As", "As", "As", "As", "As", "As", "As", "As", "As", "Se", "Se", "Se", "Se", "Se", "Se", "Se", "Se", "Se", "Se", "Se", "Se", "Se", "Nb", "Nb", "Nb", "Nb", "Nb", "Nb", "Nb", "Nb", "Nb", "Nb", "Nb", "Nb", "Nb", "Se", "Se", "Se", "Se", "Se", "Se", "Se", "Se", "Se", "Se", "Se", "Se", "Se", "Se", "Se", "Se", "Se", "Se", "Se", "Se", "Se", "Se", "Se", "Se", "Se", "Se", "Nb", "Nb", "Nb", "Nb", "Nb", "Nb", "Nb", "Nb", "Nb", "Nb", "Nb", "Nb", "Nb", "Se", "Se", "Se", "Se", "Se", "Se", "Se", "Se", "Se", "Se", "Se", "Se", "Se"], "positions_A": [[-10.745, 4.782, 20.083], [-9.012, 5.811, 21.526], [-7.184, 4.789, 20.198], [-5.424, 5.827, 21.599], [-8.987, 7.864, 20.138], [-7.235, 8.917, 21.538], [-10.768, 10.973, 20.108], [-8.993, 11.985, 21.5], [-5.453, 7.865, 20.185], [-3.642, 8.931, 21.496], [-7.226, 10.949, 20.116], [-5.425, 11.978, 21.473], [-8.971, 14.038, 20.121], [-7.202, 15.041, 21.538], [-1.874, 7.88, 20.114], [-0.087, 8.908, 21.482], [-3.666, 10.953, 20.065], [-1.873, 11.989, 21.424], [-5.425, 14.052, 20.122], [-3.632, 15.059, 21.499], [-1.868, 14.065, 20.068], [-0.107, 15.073, 21.481], [-3.657, 17.156, 20.176], [-1.849, 18.17, 21.517], [0.006, 0.02, 16.806], [-0.827, 3.318, 16.818], [-3.296, 0.949, 16.81], [-5.737, -1.427, 16.813], [-8.192, -3.784, 16.798], [-1.647, 6.625, 16.812], [-4.127, 4.26, 16.782], [-6.587, 1.914, 16.804], [-9.032, -0.469, 16.828], [-2.456, 9.954, 16.811], [-4.915, 7.574, 16.778], [-7.394, 5.24, 16.772], [-9.859, 2.865, 16.815], [-1.371, 1.428, 15.13], [-2.187, 4.735, 15.124], [-4.665, 2.36, 15.117], [-7.12, 0.0, 15.139], [-9.583, -2.363, 15.139], [-2.994, 8.058, 15.119], [-5.474, 5.689, 15.091], [-7.951, 3.324, 15.115], [-10.402, 0.948, 15.143], [-3.829, -0.95, 15.13], [-6.285, -3.312, 15.114], [-8.767, 6.66, 15.108], [-0.546, 10.44, 15.13], [-0.009, 0.006, 13.444], [-0.817, 3.32, 13.45], [-3.286, 0.946, 13.447], [-5.748, -1.411, 13.448], [-8.214, -3.775, 13.442], [-1.633, 6.634, 13.448], [-4.104, 4.258, 13.433], [-6.584, 1.894, 13.444], [-9.037, -0.469, 13.46], [-2.461, 9.963, 13.447], [-4.918, 7.596, 13.431], [-7.405, 5.223, 13.43], [-9.868, 2.845, 13.45], [-1.917, -0.474, 10.361], [-2.738, 2.845, 10.361], [-5.202, 0.474, 10.361], [-7.666, -1.897, 10.361], [-10.131, -4.268, 10.361], [-3.559, 6.165, 10.361], [-6.024, 3.794, 10.361], [-8.488, 1.423, 10.361], [-0.274, 5.217, 10.361], [-4.381, 9.485, 10.361], [-6.845, 7.114, 10.361], [-9.309, 4.742, 10.361], [-1.095, 8.536, 10.361], [-1.369, 1.423, 8.688], [-2.19, 4.742, 8.688], [-4.655, 2.371, 8.688], [-7.119, 0.0, 8.688], [-9.583, -2.371, 8.688], [-3.012, 8.062, 8.688], [-5.476, 5.691, 8.688], [-7.94, 3.32, 8.688], [-10.404, 0.948, 8.688], [-3.833, -0.948, 8.688], [-6.297, -3.32, 8.688], [-8.762, 6.639, 8.688], [-0.548, 10.433, 8.688], [-1.917, -0.474, 7.0], [-2.738, 2.845, 7.0], [-5.202, 0.474, 7.0], [-7.666, -1.897, 7.0], [-10.131, -4.268, 7.0], [-3.559, 6.165, 7.0], [-6.024, 3.794, 7.0], [-8.488, 1.423, 7.0], [-0.274, 5.217, 7.0], [-4.381, 9.485, 7.0], [-6.845, 7.114, 7.0], [-9.309, 4.742, 7.0], [-1.095, 8.536, 7.0]]}, "structure_after_dft": {"cell_A": [[0.0, 12.33, 0.0], [-10.678, -6.165, 0.0], [0.0, 0.0, 28.599]], "symbols": ["As", "As", "As", "As", "As", "As", "As", "As", "As", "As", "As", "As", "As", "As", "As", "As", "As", "As", "As", "As", "As", "As", "As", "As", "Se", "Se", "Se", "Se", "Se", "Se", "Se", "Se", "Se", "Se", "Se", "Se", "Se", "Nb", "Nb", "Nb", "Nb", "Nb", "Nb", "Nb", "Nb", "Nb", "Nb", "Nb", "Nb", "Nb", "Se", "Se", "Se", "Se", "Se", "Se", "Se", "Se", "Se", "Se", "Se", "Se", "Se", "Se", "Se", "Se", "Se", "Se", "Se", "Se", "Se", "Se", "Se", "Se", "Se", "Se", "Nb", "Nb", "Nb", "Nb", "Nb", "Nb", "Nb", "Nb", "Nb", "Nb", "Nb", "Nb", "Nb", "Se", "Se", "Se", "Se", "Se", "Se", "Se", "Se", "Se", "Se", "Se", "Se", "Se"], "positions_A": [[-10.746, 4.769, 20.072], [-9.018, 5.807, 21.502], [-7.188, 4.785, 20.194], [-5.42, 5.822, 21.574], [-8.99, 7.86, 20.124], [-7.242, 8.92, 21.513], [-10.771, 10.976, 20.089], [-8.99, 11.982, 21.471], [-5.453, 7.864, 20.182], [-3.641, 8.938, 21.474], [-7.229, 10.943, 20.09], [-5.429, 11.978, 21.437], [-8.97, 14.032, 20.096], [-7.199, 15.027, 21.507], [-1.873, 7.881, 20.106], [-0.078, 8.896, 21.463], [-3.668, 10.953, 20.042], [-1.873, 11.984, 21.396], [-5.422, 14.05, 20.094], [-3.624, 15.051, 21.464], [-1.859, 14.057, 20.048], [-0.105, 15.077, 21.454], [-3.649, 17.155, 20.166], [-1.841, 18.172, 21.5], [-0.012, 0.024, 16.848], [-0.834, 3.286, 16.847], [-3.287, 0.946, 16.857], [-5.7, -1.413, 16.822], [-8.185, -3.778, 16.756], [-1.682, 6.607, 16.797], [-4.133, 4.256, 16.742], [-6.594, 1.934, 16.751], [-9.016, -0.473, 16.783], [-2.461, 9.959, 16.816], [-4.912, 7.588, 16.752], [-7.408, 5.26, 16.746], [-9.902, 2.854, 16.776], [-1.396, 1.387, 15.126], [-2.129, 4.674, 15.119], [-4.588, 2.293, 15.11], [-7.047, -0.038, 15.13], [-9.671, -2.39, 15.133], [-2.977, 8.117, 15.108], [-5.469, 5.701, 15.085], [-7.997, 3.361, 15.107], [-10.456, 0.901, 15.134], [-3.777, -0.898, 15.12], [-6.28, -3.267, 15.107], [-8.88, 6.656, 15.107], [-0.586, 10.514, 15.122], [-0.021, 0.015, 13.387], [-0.824, 3.291, 13.405], [-3.276, 0.945, 13.383], [-5.711, -1.404, 13.416], [-8.202, -3.775, 13.463], [-1.665, 6.615, 13.44], [-4.11, 4.256, 13.447], [-6.585, 1.918, 13.47], [-9.018, -0.473, 13.486], [-2.462, 9.966, 13.417], [-4.916, 7.603, 13.428], [-7.415, 5.246, 13.432], [-9.901, 2.84, 13.465], [-1.917, -0.474, 10.383], [-2.738, 2.845, 10.383], [-5.202, 0.474, 10.383], [-7.666, -1.897, 10.383], [-10.131, -4.268, 10.383], [-3.559, 6.165, 10.383], [-6.024, 3.794, 10.383], [-8.488, 1.423, 10.383], [-0.274, 5.217, 10.383], [-4.381, 9.485, 10.383], [-6.845, 7.114, 10.383], [-9.309, 4.742, 10.383], [-1.095, 8.536, 10.383], [-1.369, 1.423, 8.714], [-2.19, 4.742, 8.714], [-4.655, 2.371, 8.714], [-7.119, 0.0, 8.714], [-9.583, -2.371, 8.714], [-3.012, 8.062, 8.714], [-5.476, 5.691, 8.714], [-7.94, 3.32, 8.714], [-10.404, 0.948, 8.714], [-3.833, -0.948, 8.714], [-6.297, -3.32, 8.714], [-8.762, 6.639, 8.714], [-0.548, 10.433, 8.714], [-1.917, -0.474, 7.025], [-2.738, 2.845, 7.025], [-5.202, 0.474, 7.025], [-7.666, -1.897, 7.025], [-10.131, -4.268, 7.025], [-3.559, 6.165, 7.025], [-6.024, 3.794, 7.025], [-8.488, 1.423, 7.025], [-0.274, 5.217, 7.025], [-4.381, 9.485, 7.025], [-6.845, 7.114, 7.025], [-9.309, 4.742, 7.025], [-1.095, 8.536, 7.025]]}}], "notes_on_the_results": {"notes": ["in the second cell, the contact's top layer has distorted, by up to 0.11 Å, as in a charge density wave that fits this cell or by the sheet's pull, while the slab's bottom was held flat, so the barriers and the step in the vacuum level include any change that this makes in the contact"]}, "run_times": ["starting structure from the learned potential PET-MAD, 2 runs (8 to 102 atoms): 20 to 67 s each on 16 vCPUs (AMD EPYC).", "r²SCAN+rVV10 relaxation in our DFT code (8 atoms): 19 s on 16 vCPUs (AMD EPYC).", "r²SCAN+rVV10 single point in our DFT code (8 atoms): 15 s on 16 vCPUs (AMD EPYC).", "r²SCAN+rVV10 single points on the whole and its two parts in our DFT code (8 atoms): 22 s on 16 vCPUs (AMD EPYC).", "r²SCAN+rVV10 relaxation in our DFT code (102 atoms): 2,635 s on 60 vCPUs (Intel Xeon).", "r²SCAN+rVV10 single point in our DFT code (102 atoms): 209 s on 60 vCPUs (AMD EPYC).", "r²SCAN+rVV10 single points on the whole and its two parts in our DFT code (102 atoms): 404 s on 60 vCPUs (Intel Xeon)."]}